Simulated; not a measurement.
{"formula": "HoCoGa5", "space_group": "P4/mmm", "property": "Bader charges", "method": {"name": "r²SCAN, with Bader's analysis of the density", "program": "our DFT code", "known_error": "In our tests on ten compounds of lanthanides with 4f in the core, our DFT code's charge on the lanthanide was 0.03 to 0.08 e higher than VASP's, and no other element's differed by more."}, "notes": ["Sites are numbered by element in the order of the structure's list, and are given only where an element's atoms differ by 0.05 e or more.", "A Bader charge is not an oxidation state: in a salt it's usually smaller, and in an alloy it also counts how the atoms share the space.", "Our own script averages the atoms' charges, and gives any maximum of the density on a bond between two like atoms of a non-metal or metalloid to those atoms.", "Electrons between the atoms, as in an electride, count as an atom's unless the density has a maximum there.", "The remaining notes are on the crystal's structure and ground state.", "Ho is calculated as trivalent, with its 4f electrons held in the core, so their moment and levels are left out. Its PAW file is pslibrary's, regenerated with an added f projector that was set by agreement with VASP."], "structure": {"cell": {"a": 4.171, "c": 6.736}, "sites": [["Ho", "1a", 0, 0, 0], ["Co", "1b", 0, 0, 0.5], ["Ga", "1c", 0.5, 0.5, 0], ["Ga", "4i", 0, 0.5, 0.311]], "relaxed_in": "r²SCAN", "starting_structure": "a calculated one from the Materials Project"}, "values": {"mean_charges_e": {"Ho": 1.38, "Co": -0.57, "Ga": -0.16}, "charges_of_unlike_sites_e": {"Ga1": -0.53, "Ga2": -0.07}, "mean_basin_volumes_Å3": {"Ho": 15.4, "Co": 13.9, "Ga": 17.6}}, "ground_state": {"method": "r²SCAN", "program": "our DFT code", "energy_above_hull_meV_per_atom": 0, "magnetic_order_without_4f_moments": "none"}, "run_times": {"this_property": ["Our DFT code, r²SCAN single point with Bader charges (7 atoms, 720 k-points): 35 s on 4 vCPUs (AMD EPYC)."]}}